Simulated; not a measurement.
{"material": "amorphous B₀.₇Si₀.₃O₁.₆₅ on 4H-SiC", "family": "amorphous insulators on GaN and silicon carbide", "design": {"channel": "4H-SiC", "host": "B", "guest": "Si", "share": 0.3, "nitrogen": 0}, "what": "one periodic stack of amorphous B₀.₇Si₀.₃O₁.₆₅ and 4H-SiC(0001), with two interfaces", "formula": "B30C120H24O83Si133", "method": "Quenched from the melt with the learned potential PET-MAD, and partly relaxed in r²SCAN with the channel's inner planes held. The barriers use this stack's line-up, HSE06 edges for the channel, and dielectric-dependent PBE0 edges for the vibrating glass. The channel is two mirrored halves, whose backs are capped with hydrogen and face each other across a gap.", "check_against_measurements": {"summary": "Barriers for holes were compared with 18 photoemission values from three groups, mostly of simple oxides on GaN. A change of insulator within one group's values was 0.63 eV off, against 1.03 eV for predicting no change, but among the metal oxides alone it was hardly better than predicting no change. Barriers for electrons failed the same check (1.6 eV off, no better than no change), and oxynitrides, the interface's own dipole and the other properties are unchecked.", "properties": {"barrier for holes": {"bar": "missed, with an error in a change of 0.63 eV, where 0.5 was allowed and predicting no change gives 1.03", "least_change_taken_as_resolved": "0.65 eV"}}, "failed": {"barrier for electrons": "an error in a change of 1.63 eV, against a bar of 0.50 and 1.60 for predicting no change"}}, "known_limit": "Against 12 measured cases on GaN and SiC, ten of this method's conduction edges were within about 0.8 eV, as often high as low. MgO's was about 3 eV too low, and that of an oxide of Al and Ti 1.5 eV too high. So a change in the barrier for electrons between insulators was no better than predicting none.", "caveats": ["By our own rule, a cell is partly crystallised if its cations' strongest Bragg peak is over half a perfect crystal's. Glassy ones have 0.15 to 0.4 of it, and some lie between.", "The hybrid's gaps of these glasses can miss those of real films by about 2 eV either way. Silica's is 9.9 eV against a measured 8.9 (Afanas'ev and Stesmans, 2000), and MgO's barriers on GaN are 2.3 eV for holes and 0.1 for electrons, against a measured 1.2 and 2.8 (Supardan and colleagues, 2019)."], "quench_ps": 13.8, "partly_crystallised": false, "strongest_bragg_peak_of_the_cations": 0.169, "barriers_ev": {"electrons": 3.557, "holes": 3.513}, "r2scan_gap_at_one_k_point_ev": 2.984, "largest_force_left_ev_angstrom": 0.055, "structure_from_learned_potential": {"lattice_angstrom": [[9.228, 5.328, 0.0], [-9.228, 5.328, 0.0], [0.0, 0.0, 46.367]], "sites_fractional": [["Si", 0.0014, 0.5042, 0.5914], ["Si", 0.16, 0.837, 0.591], ["Si", 0.0008, 0.9993, 0.5901], ["Si", 0.1644, 0.3311, 0.5926], ["Si", 0.3314, 0.6681, 0.5918], ["Si", 0.3337, 0.171, 0.5899], ["Si", 0.5041, 0.506, 0.5916], ["Si", 0.6658, 0.8355, 0.59], ["Si", 0.4947, 0.0016, 0.5916], ["Si", 0.6696, 0.3342, 0.5901], ["Si", 0.8305, 0.6683, 0.5881], ["Si", 0.8301, 0.1724, 0.5909], ["C", 0.1667, 0.6716, 0.5782], ["C", 0.3296, 0.0011, 0.5776], ["C", 0.1655, 0.1681, 0.5772], ["C", 0.3323, 0.4999, 0.5792], ["C", 0.498, 0.8356, 0.5782], ["C", 0.5029, 0.3382, 0.578], ["C", 0.6645, 0.6693, 0.5755], ["C", 0.8343, 0.005, 0.5786], ["C", 0.6624, 0.1652, 0.5766], ["C", 0.8344, 0.5019, 0.577], ["C", 0.9971, 0.8339, 0.5756], ["C", 0.0007, 0.3363, 0.5782], ["Si", 0.1667, 0.6677, 0.5371], ["Si", 0.3326, 0.9999, 0.5368], ["Si", 0.1663, 0.1671, 0.5366], ["Si", 0.3331, 0.4998, 0.5375], ["Si", 0.4994, 0.8337, 0.537], ["Si", 0.5007, 0.3346, 0.5369], ["Si", 0.6658, 0.6668, 0.5359], ["Si", 0.8335, 0.001, 0.537], ["Si", 0.6655, 0.1659, 0.5364], ["Si", 0.8337, 0.5, 0.5364], ["Si", 0.9998, 0.8335, 0.5358], ["Si", 0.0004, 0.3339, 0.5371], ["C", 0.1667, 0.5, 0.5233], ["C", 0.3333, 0.8333, 0.5233], ["C", 0.1667, 1.0, 0.5233], ["C", 0.3333, 0.3333, 0.5233], ["C", 0.5, 0.6667, 0.5233], ["C", 0.5, 0.1667, 0.5233], ["C", 0.6667, 0.5, 0.5233], ["C", 0.8333, 0.8333, 0.5233], ["C", 0.6667, 1.0, 0.5233], ["C", 0.8333, 0.3333, 0.5233], ["C", 0.0, 0.6667, 0.5233], ["C", 0.0, 0.1667, 0.5233], ["Si", 0.1667, 0.5, 0.4824], ["Si", 0.3333, 0.8333, 0.4824], ["Si", 0.1667, 1.0, 0.4824], ["Si", 0.3333, 0.3333, 0.4824], ["Si", 0.5, 0.6667, 0.4824], ["Si", 0.5, 0.1667, 0.4824], ["Si", 0.6667, 0.5, 0.4824], ["Si", 0.8333, 0.8333, 0.4824], ["Si", 0.6667, 1.0, 0.4824], ["Si", 0.8333, 0.3333, 0.4824], ["Si", 0.0, 0.6667, 0.4824], ["Si", 0.0, 0.1667, 0.4824], ["C", 0.1667, 0.6667, 0.4688], ["C", 0.3333, 0.0, 0.4688], ["C", 0.1667, 0.1667, 0.4688], ["C", 0.3333, 0.5, 0.4688], ["C", 0.5, 0.8333, 0.4688], ["C", 0.5, 0.3333, 0.4688], ["C", 0.6667, 0.6667, 0.4688], ["C", 0.8333, 0.0, 0.4688], ["C", 0.6667, 0.1667, 0.4688], ["C", 0.8333, 0.5, 0.4688], ["C", 0.0, 0.8333, 0.4688], ["C", 0.0, 0.3333, 0.4688], ["Si", 0.1667, 0.6667, 0.4281], ["Si", 0.3333, 0.0, 0.4281], ["Si", 0.1667, 0.1667, 0.4281], ["Si", 0.3333, 0.5, 0.4281], ["Si", 0.5, 0.8333, 0.4281], ["Si", 0.5, 0.3333, 0.4281], ["Si", 0.6667, 0.6667, 0.4281], ["Si", 0.8333, 0.0, 0.4281], ["Si", 0.6667, 0.1667, 0.4281], ["Si", 0.8333, 0.5, 0.4281], ["Si", 0.0, 0.8333, 0.4281], ["Si", 0.0, 0.3333, 0.4281], ["C", 1.0, 0.5, 0.4147], ["C", 0.1667, 0.8333, 0.4147], ["C", 0.0, 0.0, 0.4147], ["C", 0.1667, 0.3333, 0.4147], ["C", 0.3333, 0.6667, 0.4147], ["C", 0.3333, 0.1667, 0.4147], ["C", 0.5, 0.5, 0.4147], ["C", 0.6667, 0.8333, 0.4147], ["C", 0.5, 1.0, 0.4147], ["C", 0.6667, 0.3333, 0.4147], ["C", 0.8333, 0.6667, 0.4147], ["C", 0.8333, 0.1667, 0.4147], ["Si", 1.0, 0.5, 0.3738], ["Si", 0.1667, 0.8333, 0.3738], ["Si", 0.0, 0.0, 0.3738], ["Si", 0.1667, 0.3333, 0.3738], ["Si", 0.3333, 0.6667, 0.3738], ["Si", 0.3333, 0.1667, 0.3738], ["Si", 0.5, 0.5, 0.3738], ["Si", 0.6667, 0.8333, 0.3738], ["Si", 0.5, 1.0, 0.3738], ["Si", 0.6667, 0.3333, 0.3738], ["Si", 0.8333, 0.6667, 0.3738], ["Si", 0.8333, 0.1667, 0.3738], ["C", 0.1667, 0.6667, 0.3602], ["C", 0.3333, 0.0, 0.3602], ["C", 0.1667, 0.1667, 0.3602], ["C", 0.3333, 0.5, 0.3602], ["C", 0.5, 0.8333, 0.3602], ["C", 0.5, 0.3333, 0.3602], ["C", 0.6667, 0.6667, 0.3602], ["C", 0.8333, 0.0, 0.3602], ["C", 0.6667, 0.1667, 0.3602], ["C", 0.8333, 0.5, 0.3602], ["C", 0.0, 0.8333, 0.3602], ["C", 0.0, 0.3333, 0.3602], ["H", 0.1667, 0.6667, 0.3371], ["H", 0.3333, 0.0, 0.3371], ["H", 0.1667, 0.1667, 0.3371], ["H", 0.3333, 0.5, 0.3371], ["H", 0.5, 0.8333, 0.3371], ["H", 0.5, 0.3333, 0.3371], ["H", 0.6667, 0.6667, 0.3371], ["H", 0.8333, 0.0, 0.3371], ["H", 0.6667, 0.1667, 0.3371], ["H", 0.8333, 0.5, 0.3371], ["H", 0.0, 0.8333, 0.3371], ["H", 0.0, 0.3333, 0.3371], ["Si", 0.0003, 0.4938, 0.0001], ["Si", 0.159, 0.8307, 0.9985], ["Si", 0.0016, 0.0072, 0.0016], ["Si", 0.1647, 0.3347, 0.9998], ["Si", 0.337, 0.6703, 0.9986], ["Si", 0.3367, 0.1662, 0.0011], ["Si", 0.5059, 0.503, 0.9979], ["Si", 0.6795, 0.8364, 0.9979], ["Si", 0.5052, 0.9997, 0.0004], ["Si", 0.6594, 0.3282, 0.0017], ["Si", 0.8381, 0.6645, 0.0013], ["Si", 0.8273, 0.1654, 0.0013], ["C", 0.1665, 0.6666, 0.0122], ["C", 0.3321, 0.9947, 0.0122], ["C", 0.171, 0.1705, 0.0132], ["C", 0.3364, 0.5019, 0.0117], ["C", 0.5066, 0.8326, 0.0121], ["C", 0.4987, 0.3361, 0.0145], ["C", 0.6704, 0.6669, 0.0126], ["C", 0.8335, 0.0022, 0.0144], ["C", 0.6641, 0.1663, 0.0155], ["C", 0.8328, 0.4946, 0.0131], ["C", 0.9999, 0.8364, 0.0143], ["C", 0.998, 0.3294, 0.0144], ["Si", 0.1669, 0.6671, 0.0537], ["Si", 0.3328, 0.9984, 0.0538], ["Si", 0.1676, 0.1679, 0.0543], ["Si", 0.3343, 0.5005, 0.0535], ["Si", 0.5016, 0.833, 0.0536], ["Si", 0.4996, 0.3345, 0.0547], ["Si", 0.6669, 0.6669, 0.0538], ["Si", 0.8327, 0.9999, 0.0546], ["Si", 0.6662, 0.1666, 0.0552], ["Si", 0.8333, 0.4987, 0.0543], ["Si", 0.0001, 0.834, 0.0546], ["Si", 0.9995, 0.3325, 0.0546], ["C", 0.1667, 0.5, 0.0678], ["C", 0.3333, 0.8333, 0.0678], ["C", 0.1667, 1.0, 0.0678], ["C", 0.3333, 0.3333, 0.0678], ["C", 0.5, 0.6667, 0.0678], ["C", 0.5, 0.1667, 0.0678], ["C", 0.6667, 0.5, 0.0678], ["C", 0.8333, 0.8333, 0.0678], ["C", 0.6667, 1.0, 0.0678], ["C", 0.8333, 0.3333, 0.0678], ["C", 0.0, 0.6667, 0.0678], ["C", 0.0, 0.1667, 0.0678], ["Si", 0.1667, 0.5, 0.1086], ["Si", 0.3333, 0.8333, 0.1086], ["Si", 0.1667, 1.0, 0.1086], ["Si", 0.3333, 0.3333, 0.1086], ["Si", 0.5, 0.6667, 0.1086], ["Si", 0.5, 0.1667, 0.1086], ["Si", 0.6667, 0.5, 0.1086], ["Si", 0.8333, 0.8333, 0.1086], ["Si", 0.6667, 1.0, 0.1086], ["Si", 0.8333, 0.3333, 0.1086], ["Si", 0.0, 0.6667, 0.1086], ["Si", 0.0, 0.1667, 0.1086], ["C", 0.1667, 0.6667, 0.1222], ["C", 0.3333, 0.0, 0.1222], ["C", 0.1667, 0.1667, 0.1222], ["C", 0.3333, 0.5, 0.1222], ["C", 0.5, 0.8333, 0.1222], ["C", 0.5, 0.3333, 0.1222], ["C", 0.6667, 0.6667, 0.1222], ["C", 0.8333, 0.0, 0.1222], ["C", 0.6667, 0.1667, 0.1222], ["C", 0.8333, 0.5, 0.1222], ["C", 0.0, 0.8333, 0.1222], ["C", 0.0, 0.3333, 0.1222], ["Si", 0.1667, 0.6667, 0.1629], ["Si", 0.3333, 0.0, 0.1629], ["Si", 0.1667, 0.1667, 0.1629], ["Si", 0.3333, 0.5, 0.1629], ["Si", 0.5, 0.8333, 0.1629], ["Si", 0.5, 0.3333, 0.1629], ["Si", 0.6667, 0.6667, 0.1629], ["Si", 0.8333, 0.0, 0.1629], ["Si", 0.6667, 0.1667, 0.1629], ["Si", 0.8333, 0.5, 0.1629], ["Si", 0.0, 0.8333, 0.1629], ["Si", 0.0, 0.3333, 0.1629], ["C", 1.0, 0.5, 0.1764], ["C", 0.1667, 0.8333, 0.1764], ["C", 0.0, 0.0, 0.1764], ["C", 0.1667, 0.3333, 0.1764], ["C", 0.3333, 0.6667, 0.1764], ["C", 0.3333, 0.1667, 0.1764], ["C", 0.5, 0.5, 0.1764], ["C", 0.6667, 0.8333, 0.1764], ["C", 0.5, 1.0, 0.1764], ["C", 0.6667, 0.3333, 0.1764], ["C", 0.8333, 0.6667, 0.1764], ["C", 0.8333, 0.1667, 0.1764], ["Si", 1.0, 0.5, 0.2172], ["Si", 0.1667, 0.8333, 0.2172], ["Si", 0.0, 0.0, 0.2172], ["Si", 0.1667, 0.3333, 0.2172], ["Si", 0.3333, 0.6667, 0.2172], ["Si", 0.3333, 0.1667, 0.2172], ["Si", 0.5, 0.5, 0.2172], ["Si", 0.6667, 0.8333, 0.2172], ["Si", 0.5, 1.0, 0.2172], ["Si", 0.6667, 0.3333, 0.2172], ["Si", 0.8333, 0.6667, 0.2172], ["Si", 0.8333, 0.1667, 0.2172], ["C", 0.1667, 0.6667, 0.2308], ["C", 0.3333, 0.0, 0.2308], ["C", 0.1667, 0.1667, 0.2308], ["C", 0.3333, 0.5, 0.2308], ["C", 0.5, 0.8333, 0.2308], ["C", 0.5, 0.3333, 0.2308], ["C", 0.6667, 0.6667, 0.2308], ["C", 0.8333, 0.0, 0.2308], ["C", 0.6667, 0.1667, 0.2308], ["C", 0.8333, 0.5, 0.2308], ["C", 0.0, 0.8333, 0.2308], ["C", 0.0, 0.3333, 0.2308], ["H", 0.1667, 0.6667, 0.2539], ["H", 0.3333, 0.0, 0.2539], ["H", 0.1667, 0.1667, 0.2539], ["H", 0.3333, 0.5, 0.2539], ["H", 0.5, 0.8333, 0.2539], ["H", 0.5, 0.3333, 0.2539], ["H", 0.6667, 0.6667, 0.2539], ["H", 0.8333, 0.0, 0.2539], ["H", 0.6667, 0.1667, 0.2539], ["H", 0.8333, 0.5, 0.2539], ["H", 0.0, 0.8333, 0.2539], ["H", 0.0, 0.3333, 0.2539], ["O", 0.2819, 0.8072, 0.8307], ["Si", 0.9868, 0.2287, 0.7053], ["O", 0.5488, 0.2247, 0.7816], ["O", 0.8766, 0.7935, 0.8184], ["B", 0.0314, 0.5561, 0.654], ["B", 0.4776, 0.8144, 0.6895], ["Si", 0.1534, 0.3819, 0.8122], ["O", 0.7974, 0.1587, 0.9662], ["B", 0.1642, 0.7519, 0.8487], ["O", 0.2686, 0.7786, 0.7799], ["O", 0.1597, 0.3176, 0.6277], ["B", 0.5605, 0.2442, 0.7522], ["O", 0.937, 0.0865, 0.8708], ["Si", 0.1847, 0.6075, 0.7735], ["O", 0.8175, 0.6752, 0.6231], ["O", 0.946, 0.8376, 0.9309], ["Si", 0.4924, 0.0535, 0.6607], ["B", 0.8792, 0.5583, 0.6974], ["B", 0.5954, 0.8549, 0.7403], ["Si", 0.5716, 0.0721, 0.8536], ["O", 0.5902, 0.1571, 0.7351], ["O", 0.3449, 0.6835, 0.9636], ["O", 0.6231, 0.3079, 0.9669], ["O", 0.0001, 0.0308, 0.967], ["O", 0.4115, 0.687, 0.6745], ["O", 0.1088, 0.0424, 0.7725], ["O", 0.9165, 0.5375, 0.67], ["O", 0.1488, 0.3502, 0.9647], ["Si", 0.6804, 0.6826, 0.638], ["B", 0.1443, 0.2575, 0.6548], ["O", 0.0288, 0.7226, 0.8409], ["O", 0.5254, 0.7402, 0.7578], ["O", 0.1315, 0.8424, 0.6262], ["O", 0.5511, 0.3536, 0.7392], ["O", 0.4745, 0.5227, 0.737], ["O", 0.1364, 0.9398, 0.8158], ["O", 0.0141, 0.4786, 0.965], ["B", 0.7139, 0.4918, 0.8979], ["O", 0.0433, 0.5703, 0.7549], ["O", 0.0315, 0.2358, 0.6718], ["O", 0.0407, 0.155, 0.7293], ["O", 0.5722, 0.8386, 0.711], ["O", 0.6776, 0.0383, 0.8338], ["O", 0.7225, 0.8492, 0.9629], ["B", 0.399, 0.5479, 0.8478], ["O", 0.6664, 0.564, 0.9165], ["Si", 0.9458, 0.4258, 0.7368], ["B", 0.4415, 0.383, 0.7404], ["B", 0.4247, 0.6032, 0.7499], ["O", 0.3894, 0.119, 0.6693], ["O", 0.8638, 0.6641, 0.9667], ["O", 0.2826, 0.5546, 0.7559], ["O", 0.6617, 0.1756, 0.6642], ["O", 0.1936, 0.7324, 0.8764], ["Si", 0.7627, 0.2675, 0.902], ["O", 0.1844, 0.5203, 0.9284], ["O", 0.3857, 0.7442, 0.9143], ["O", 0.6777, 0.2132, 0.8719], ["Si", 0.8743, 0.9321, 0.9435], ["Si", 0.7309, 0.1382, 0.7378], ["O", 0.3395, 0.1829, 0.6243], ["O", 0.6879, 0.9853, 0.7529], ["O", 0.329, 0.6663, 0.6266], ["O", 0.8596, 0.0252, 0.9183], ["B", 0.9817, 0.7731, 0.9525], ["O", 0.8111, 0.1441, 0.7075], ["O", 0.6673, 0.8182, 0.6252], ["B", 0.8686, 0.7536, 0.6802], ["Si", 0.4729, 0.2298, 0.8116], ["B", 0.5842, 0.4691, 0.8508], ["B", 0.565, 0.4778, 0.936], ["O", 0.1208, 0.8222, 0.9632], ["O", 0.1315, 0.5172, 0.8035], ["O", 0.3057, 0.2723, 0.7446], ["O", 0.8138, 0.1882, 0.6258], ["O", 0.3584, 0.1721, 0.966], ["O", 0.656, 0.1472, 0.9252], ["Si", 0.36, 0.7645, 0.8805], ["B", 0.9661, 0.1378, 0.843], ["O", 0.6892, 0.4785, 0.869], ["O", 0.166, 0.6133, 0.6661], ["O", 0.8495, 0.2805, 0.7561], ["O", 0.0108, 0.9832, 0.6252], ["O", 0.5347, 0.0148, 0.9656], ["O", 0.4782, 0.9324, 0.8738], ["B", 0.9058, 0.1258, 0.8964], ["O", 0.4909, 0.3312, 0.9289], ["O", 0.0402, 0.2823, 0.8369], ["O", 0.1292, 0.2914, 0.7826], ["O", 0.0051, 0.5081, 0.6261], ["B", 0.1813, 0.0522, 0.7973], ["O", 0.5348, 0.5336, 0.6271], ["B", 0.0128, 0.819, 0.8242], ["O", 0.8746, 0.6803, 0.7038], ["B", 0.3473, 0.8229, 0.8051], ["O", 0.5161, 0.5433, 0.8582], ["O", 0.9332, 0.04, 0.8213], ["O", 0.837, 0.4536, 0.7175], ["B", 0.7269, 0.234, 0.6387], ["O", 0.686, 0.3235, 0.6249], ["O", 0.4808, 0.0012, 0.6268], ["B", 0.1102, 0.4437, 0.9524], ["B", 0.4887, 0.2617, 0.9536], ["O", 0.4449, 0.9191, 0.6818], ["O", 0.2417, 0.2238, 0.6665], ["O", 0.7885, 0.4277, 0.9092], ["B", 0.6213, 0.9206, 0.8159], ["O", 0.0484, 0.3955, 0.7155], ["O", 0.4724, 0.1124, 0.8338], ["O", 0.7308, 0.7168, 0.671], ["O", 0.3744, 0.6502, 0.8597], ["B", 0.6645, 0.108, 0.9523], ["B", 0.0413, 0.8864, 0.6391], ["B", 0.3256, 0.178, 0.6534], ["O", 0.4905, 0.873, 0.8033], ["B", 0.3047, 0.65, 0.935], ["O", 0.3057, 0.1794, 0.8041], ["B", 0.3001, 0.6553, 0.6553], ["B", 0.8353, 0.8952, 0.8174], ["O", 0.3147, 0.4537, 0.8265], ["Si", 0.1447, 0.1948, 0.7573], ["O", 0.5526, 0.3887, 0.826], ["O", 0.5296, 0.5175, 0.9623], ["O", 0.6937, 0.8477, 0.8111], ["O", 0.9953, 0.8472, 0.6667], ["O", 0.9086, 0.2551, 0.9004]]}, "structure_after_r2scan": {"lattice_angstrom": [[9.228, 5.328, 0.0], [-9.228, 5.328, 0.0], [0.0, 0.0, 46.367]], "sites_fractional": [["Si", 0.002, 0.5028, 0.5914], ["Si", 0.1604, 0.8358, 0.591], ["Si", 0.001, 0.9983, 0.5903], ["Si", 0.1645, 0.3294, 0.5927], ["Si", 0.3319, 0.6667, 0.5921], ["Si", 0.3345, 0.1697, 0.59], ["Si", 0.5038, 0.504, 0.5915], ["Si", 0.6661, 0.8338, 0.5903], ["Si", 0.4951, 0.9999, 0.5917], ["Si", 0.6698, 0.333, 0.5902], ["Si", 0.8308, 0.6667, 0.588], ["Si", 0.8304, 0.171, 0.591], ["C", 0.1674, 0.6706, 0.5784], ["C", 0.3302, 0.0001, 0.5777], ["C", 0.166, 0.1668, 0.5774], ["C", 0.332, 0.4986, 0.5794], ["C", 0.4983, 0.8341, 0.5785], ["C", 0.503, 0.3368, 0.578], ["C", 0.6648, 0.668, 0.5756], ["C", 0.8342, 0.0035, 0.5788], ["C", 0.6625, 0.1639, 0.5767], ["C", 0.835, 0.5007, 0.5772], ["C", 0.9972, 0.8328, 0.5757], ["C", 0.0011, 0.3349, 0.5783], ["Si", 0.1669, 0.6676, 0.5372], ["Si", 0.3326, 0.9996, 0.5369], ["Si", 0.1663, 0.1668, 0.5368], ["Si", 0.333, 0.4994, 0.5376], ["Si", 0.4995, 0.8334, 0.5372], ["Si", 0.5009, 0.3343, 0.5369], ["Si", 0.6658, 0.6666, 0.5359], ["Si", 0.8336, 0.0008, 0.5372], ["Si", 0.6655, 0.1656, 0.5365], ["Si", 0.8338, 0.4998, 0.5365], ["Si", 0.9998, 0.8333, 0.5359], ["Si", 0.0004, 0.3336, 0.5372], ["C", 0.1667, 0.5, 0.5233], ["C", 0.3333, 0.8333, 0.5233], ["C", 0.1667, 1.0, 0.5233], ["C", 0.3333, 0.3333, 0.5233], ["C", 0.5, 0.6667, 0.5233], ["C", 0.5, 0.1667, 0.5233], ["C", 0.6667, 0.5, 0.5233], ["C", 0.8333, 0.8333, 0.5233], ["C", 0.6667, 1.0, 0.5233], ["C", 0.8333, 0.3333, 0.5233], ["C", 0.0, 0.6667, 0.5233], ["C", 0.0, 0.1667, 0.5233], ["Si", 0.1667, 0.5, 0.4824], ["Si", 0.3333, 0.8333, 0.4824], ["Si", 0.1667, 1.0, 0.4824], ["Si", 0.3333, 0.3333, 0.4824], ["Si", 0.5, 0.6667, 0.4824], ["Si", 0.5, 0.1667, 0.4824], ["Si", 0.6667, 0.5, 0.4824], ["Si", 0.8333, 0.8333, 0.4824], ["Si", 0.6667, 1.0, 0.4824], ["Si", 0.8333, 0.3333, 0.4824], ["Si", 0.0, 0.6667, 0.4824], ["Si", 0.0, 0.1667, 0.4824], ["C", 0.1667, 0.6667, 0.4688], ["C", 0.3333, 0.0, 0.4688], ["C", 0.1667, 0.1667, 0.4688], ["C", 0.3333, 0.5, 0.4688], ["C", 0.5, 0.8333, 0.4688], ["C", 0.5, 0.3333, 0.4688], ["C", 0.6667, 0.6667, 0.4688], ["C", 0.8333, 0.0, 0.4688], ["C", 0.6667, 0.1667, 0.4688], ["C", 0.8333, 0.5, 0.4688], ["C", 0.0, 0.8333, 0.4688], ["C", 0.0, 0.3333, 0.4688], ["Si", 0.1667, 0.6667, 0.4281], ["Si", 0.3333, 0.0, 0.4281], ["Si", 0.1667, 0.1667, 0.4281], ["Si", 0.3333, 0.5, 0.4281], ["Si", 0.5, 0.8333, 0.4281], ["Si", 0.5, 0.3333, 0.4281], ["Si", 0.6667, 0.6667, 0.4281], ["Si", 0.8333, 0.0, 0.4281], ["Si", 0.6667, 0.1667, 0.4281], ["Si", 0.8333, 0.5, 0.4281], ["Si", 0.0, 0.8333, 0.4281], ["Si", 0.0, 0.3333, 0.4281], ["C", 1.0, 0.5, 0.4147], ["C", 0.1667, 0.8333, 0.4147], ["C", 0.0, 0.0, 0.4147], ["C", 0.1667, 0.3333, 0.4147], ["C", 0.3333, 0.6667, 0.4147], ["C", 0.3333, 0.1667, 0.4147], ["C", 0.5, 0.5, 0.4147], ["C", 0.6667, 0.8333, 0.4147], ["C", 0.5, 1.0, 0.4147], ["C", 0.6667, 0.3333, 0.4147], ["C", 0.8333, 0.6667, 0.4147], ["C", 0.8333, 0.1667, 0.4147], ["Si", 1.0, 0.5, 0.3738], ["Si", 0.1667, 0.8333, 0.3738], ["Si", 0.0, 0.0, 0.3738], ["Si", 0.1667, 0.3333, 0.3738], ["Si", 0.3333, 0.6667, 0.3738], ["Si", 0.3333, 0.1667, 0.3738], ["Si", 0.5, 0.5, 0.3738], ["Si", 0.6667, 0.8333, 0.3738], ["Si", 0.5, 1.0, 0.3738], ["Si", 0.6667, 0.3333, 0.3738], ["Si", 0.8333, 0.6667, 0.3738], ["Si", 0.8333, 0.1667, 0.3738], ["C", 0.1667, 0.6667, 0.3602], ["C", 0.3333, 0.0, 0.3602], ["C", 0.1667, 0.1667, 0.3602], ["C", 0.3333, 0.5, 0.3602], ["C", 0.5, 0.8333, 0.3602], ["C", 0.5, 0.3333, 0.3602], ["C", 0.6667, 0.6667, 0.3602], ["C", 0.8333, 0.0, 0.3602], ["C", 0.6667, 0.1667, 0.3602], ["C", 0.8333, 0.5, 0.3602], ["C", 0.0, 0.8333, 0.3602], ["C", 0.0, 0.3333, 0.3602], ["H", 0.1667, 0.6667, 0.3371], ["H", 0.3333, 0.0, 0.3371], ["H", 0.1667, 0.1667, 0.3371], ["H", 0.3333, 0.5, 0.3371], ["H", 0.5, 0.8333, 0.3371], ["H", 0.5, 0.3333, 0.3371], ["H", 0.6667, 0.6667, 0.3371], ["H", 0.8333, 0.0, 0.3371], ["H", 0.6667, 0.1667, 0.3371], ["H", 0.8333, 0.5, 0.3371], ["H", 0.0, 0.8333, 0.3371], ["H", 0.0, 0.3333, 0.3371], ["Si", 0.0004, 0.4931, 1.0], ["Si", 0.1591, 0.8295, 0.9988], ["Si", 0.0008, 0.0053, 0.0018], ["Si", 0.164, 0.3329, 1.0], ["Si", 0.3368, 0.6684, 0.9988], ["Si", 0.3355, 0.1645, 0.0011], ["Si", 0.5054, 0.5014, 0.9979], ["Si", 0.6787, 0.8345, 0.9983], ["Si", 0.5045, 0.9981, 0.0005], ["Si", 0.6588, 0.3265, 0.0017], ["Si", 0.8376, 0.6629, 0.0013], ["Si", 0.8272, 0.1641, 0.0015], ["C", 0.1666, 0.6656, 0.0123], ["C", 0.3319, 0.9939, 0.0123], ["C", 0.1703, 0.169, 0.0133], ["C", 0.336, 0.5002, 0.0117], ["C", 0.5058, 0.8312, 0.0123], ["C", 0.498, 0.3347, 0.0145], ["C", 0.6698, 0.6651, 0.0127], ["C", 0.8331, 0.0009, 0.0146], ["C", 0.6638, 0.1651, 0.0155], ["C", 0.8323, 0.4931, 0.0131], ["C", 0.9994, 0.8351, 0.0144], ["C", 0.9975, 0.3285, 0.0144], ["Si", 0.1668, 0.6668, 0.0536], ["Si", 0.3327, 0.9981, 0.0538], ["Si", 0.1676, 0.1677, 0.0543], ["Si", 0.3343, 0.5001, 0.0534], ["Si", 0.5016, 0.8328, 0.0537], ["Si", 0.4995, 0.3342, 0.0546], ["Si", 0.6668, 0.6665, 0.0538], ["Si", 0.8325, 0.9997, 0.0547], ["Si", 0.6661, 0.1664, 0.0551], ["Si", 0.8331, 0.4981, 0.0542], ["Si", 0.9999, 0.8338, 0.0546], ["Si", 0.9992, 0.3322, 0.0546], ["C", 0.1667, 0.5, 0.0678], ["C", 0.3333, 0.8333, 0.0678], ["C", 0.1667, 1.0, 0.0678], ["C", 0.3333, 0.3333, 0.0678], ["C", 0.5, 0.6667, 0.0678], ["C", 0.5, 0.1667, 0.0678], ["C", 0.6667, 0.5, 0.0678], ["C", 0.8333, 0.8333, 0.0678], ["C", 0.6667, 1.0, 0.0678], ["C", 0.8333, 0.3333, 0.0678], ["C", 0.0, 0.6667, 0.0678], ["C", 0.0, 0.1667, 0.0678], ["Si", 0.1667, 0.5, 0.1086], ["Si", 0.3333, 0.8333, 0.1086], ["Si", 0.1667, 1.0, 0.1086], ["Si", 0.3333, 0.3333, 0.1086], ["Si", 0.5, 0.6667, 0.1086], ["Si", 0.5, 0.1667, 0.1086], ["Si", 0.6667, 0.5, 0.1086], ["Si", 0.8333, 0.8333, 0.1086], ["Si", 0.6667, 1.0, 0.1086], ["Si", 0.8333, 0.3333, 0.1086], ["Si", 0.0, 0.6667, 0.1086], ["Si", 0.0, 0.1667, 0.1086], ["C", 0.1667, 0.6667, 0.1222], ["C", 0.3333, 0.0, 0.1222], ["C", 0.1667, 0.1667, 0.1222], ["C", 0.3333, 0.5, 0.1222], ["C", 0.5, 0.8333, 0.1222], ["C", 0.5, 0.3333, 0.1222], ["C", 0.6667, 0.6667, 0.1222], ["C", 0.8333, 0.0, 0.1222], ["C", 0.6667, 0.1667, 0.1222], ["C", 0.8333, 0.5, 0.1222], ["C", 0.0, 0.8333, 0.1222], ["C", 0.0, 0.3333, 0.1222], ["Si", 0.1667, 0.6667, 0.1629], ["Si", 0.3333, 0.0, 0.1629], ["Si", 0.1667, 0.1667, 0.1629], ["Si", 0.3333, 0.5, 0.1629], ["Si", 0.5, 0.8333, 0.1629], ["Si", 0.5, 0.3333, 0.1629], ["Si", 0.6667, 0.6667, 0.1629], ["Si", 0.8333, 0.0, 0.1629], ["Si", 0.6667, 0.1667, 0.1629], ["Si", 0.8333, 0.5, 0.1629], ["Si", 0.0, 0.8333, 0.1629], ["Si", 0.0, 0.3333, 0.1629], ["C", 1.0, 0.5, 0.1764], ["C", 0.1667, 0.8333, 0.1764], ["C", 0.0, 0.0, 0.1764], ["C", 0.1667, 0.3333, 0.1764], ["C", 0.3333, 0.6667, 0.1764], ["C", 0.3333, 0.1667, 0.1764], ["C", 0.5, 0.5, 0.1764], ["C", 0.6667, 0.8333, 0.1764], ["C", 0.5, 1.0, 0.1764], ["C", 0.6667, 0.3333, 0.1764], ["C", 0.8333, 0.6667, 0.1764], ["C", 0.8333, 0.1667, 0.1764], ["Si", 1.0, 0.5, 0.2172], ["Si", 0.1667, 0.8333, 0.2172], ["Si", 0.0, 0.0, 0.2172], ["Si", 0.1667, 0.3333, 0.2172], ["Si", 0.3333, 0.6667, 0.2172], ["Si", 0.3333, 0.1667, 0.2172], ["Si", 0.5, 0.5, 0.2172], ["Si", 0.6667, 0.8333, 0.2172], ["Si", 0.5, 1.0, 0.2172], ["Si", 0.6667, 0.3333, 0.2172], ["Si", 0.8333, 0.6667, 0.2172], ["Si", 0.8333, 0.1667, 0.2172], ["C", 0.1667, 0.6667, 0.2308], ["C", 0.3333, 0.0, 0.2308], ["C", 0.1667, 0.1667, 0.2308], ["C", 0.3333, 0.5, 0.2308], ["C", 0.5, 0.8333, 0.2308], ["C", 0.5, 0.3333, 0.2308], ["C", 0.6667, 0.6667, 0.2308], ["C", 0.8333, 0.0, 0.2308], ["C", 0.6667, 0.1667, 0.2308], ["C", 0.8333, 0.5, 0.2308], ["C", 0.0, 0.8333, 0.2308], ["C", 0.0, 0.3333, 0.2308], ["H", 0.1667, 0.6667, 0.2539], ["H", 0.3333, 0.0, 0.2539], ["H", 0.1667, 0.1667, 0.2539], ["H", 0.3333, 0.5, 0.2539], ["H", 0.5, 0.8333, 0.2539], ["H", 0.5, 0.3333, 0.2539], ["H", 0.6667, 0.6667, 0.2539], ["H", 0.8333, 0.0, 0.2539], ["H", 0.6667, 0.1667, 0.2539], ["H", 0.8333, 0.5, 0.2539], ["H", 0.0, 0.8333, 0.2539], ["H", 0.0, 0.3333, 0.2539], ["O", 0.2807, 0.8001, 0.8337], ["Si", 0.9917, 0.2206, 0.7061], ["O", 0.5436, 0.1957, 0.7842], ["O", 0.8753, 0.7818, 0.8244], ["B", 0.0335, 0.5495, 0.6542], ["B", 0.4792, 0.8107, 0.6904], ["Si", 0.1578, 0.3706, 0.8127], ["O", 0.7971, 0.1574, 0.9665], ["B", 0.1714, 0.7501, 0.8535], ["O", 0.2657, 0.7682, 0.7829], ["O", 0.1582, 0.3138, 0.628], ["B", 0.5604, 0.2238, 0.7551], ["O", 0.9301, 0.0772, 0.8715], ["Si", 0.1881, 0.5987, 0.7751], ["O", 0.8177, 0.6727, 0.6231], ["O", 0.9465, 0.835, 0.9311], ["Si", 0.4946, 0.0495, 0.6608], ["B", 0.8818, 0.5494, 0.6976], ["B", 0.6015, 0.8489, 0.7416], ["Si", 0.5789, 0.0633, 0.8543], ["O", 0.5921, 0.1409, 0.7371], ["O", 0.3474, 0.68, 0.9639], ["O", 0.6202, 0.3027, 0.9669], ["O", 0.9993, 0.0274, 0.9672], ["O", 0.4133, 0.6834, 0.6753], ["O", 0.1103, 0.03, 0.7738], ["O", 0.918, 0.5261, 0.6704], ["O", 0.1483, 0.3473, 0.9649], ["Si", 0.6799, 0.678, 0.638], ["B", 0.1468, 0.2542, 0.6549], ["O", 0.0351, 0.7243, 0.8477], ["O", 0.534, 0.7351, 0.7592], ["O", 0.1316, 0.8408, 0.6263], ["O", 0.5535, 0.337, 0.7435], ["O", 0.4844, 0.5113, 0.7428], ["O", 0.1326, 0.9268, 0.8178], ["O", 0.0166, 0.4787, 0.9649], ["B", 0.7166, 0.4865, 0.8981], ["O", 0.0498, 0.5622, 0.7557], ["O", 0.0341, 0.2276, 0.6725], ["O", 0.0432, 0.1437, 0.73], ["O", 0.5702, 0.8348, 0.7126], ["O", 0.6802, 0.0361, 0.8317], ["O", 0.7226, 0.8455, 0.9633], ["B", 0.4051, 0.5398, 0.8468], ["O", 0.6693, 0.5591, 0.9166], ["Si", 0.9516, 0.4186, 0.7375], ["B", 0.4458, 0.3693, 0.7442], ["B", 0.4332, 0.5959, 0.7531], ["O", 0.3895, 0.1129, 0.6693], ["O", 0.866, 0.6617, 0.9668], ["O", 0.2911, 0.5502, 0.7583], ["O", 0.6627, 0.1737, 0.6644], ["O", 0.2105, 0.7323, 0.8804], ["Si", 0.7674, 0.2636, 0.9025], ["O", 0.1887, 0.5177, 0.9286], ["O", 0.4057, 0.7282, 0.9145], ["O", 0.686, 0.205, 0.8721], ["Si", 0.8736, 0.9276, 0.944], ["Si", 0.7375, 0.1299, 0.739], ["O", 0.3433, 0.1808, 0.6244], ["O", 0.6998, 0.9781, 0.7539], ["O", 0.3329, 0.6646, 0.6271], ["O", 0.8579, 0.0211, 0.9191], ["B", 0.9835, 0.7712, 0.9527], ["O", 0.8161, 0.1387, 0.7083], ["O", 0.6684, 0.8148, 0.6255], ["B", 0.8675, 0.7445, 0.68], ["Si", 0.4709, 0.2123, 0.8137], ["B", 0.5908, 0.4623, 0.8503], ["B", 0.5661, 0.4742, 0.9361], ["O", 0.1221, 0.8212, 0.9635], ["O", 0.1324, 0.5043, 0.8046], ["O", 0.3076, 0.2599, 0.7455], ["O", 0.814, 0.1864, 0.6259], ["O", 0.356, 0.1696, 0.966], ["O", 0.6573, 0.1444, 0.9253], ["Si", 0.3743, 0.7537, 0.8815], ["B", 0.9677, 0.1283, 0.8439], ["O", 0.6925, 0.4706, 0.8692], ["O", 0.1682, 0.608, 0.6665], ["O", 0.8543, 0.274, 0.757], ["O", 0.0115, 0.9818, 0.6256], ["O", 0.5349, 0.0119, 0.9657], ["O", 0.497, 0.9194, 0.8741], ["B", 0.9054, 0.1206, 0.8974], ["O", 0.4907, 0.328, 0.9288], ["O", 0.0486, 0.2722, 0.838], ["O", 0.1308, 0.279, 0.7832], ["O", 0.0085, 0.5053, 0.6261], ["B", 0.1795, 0.0383, 0.7991], ["O", 0.5346, 0.5299, 0.627], ["B", 0.0137, 0.8113, 0.8291], ["O", 0.8745, 0.6703, 0.7033], ["B", 0.344, 0.8093, 0.8081], ["O", 0.5277, 0.5431, 0.8562], ["O", 0.9337, 0.0289, 0.8225], ["O", 0.8437, 0.4475, 0.7184], ["B", 0.7274, 0.2322, 0.6387], ["O", 0.6864, 0.3218, 0.6251], ["O", 0.482, 0.9978, 0.6269], ["B", 0.1115, 0.4419, 0.9525], ["B", 0.4866, 0.2581, 0.9537], ["O", 0.4497, 0.9165, 0.6821], ["O", 0.2477, 0.2246, 0.6665], ["O", 0.7915, 0.423, 0.9095], ["B", 0.6209, 0.9076, 0.817], ["O", 0.0552, 0.387, 0.7167], ["O", 0.4687, 0.0985, 0.837], ["O", 0.7291, 0.7071, 0.6711], ["O", 0.3715, 0.6342, 0.8595], ["B", 0.6645, 0.1059, 0.9527], ["B", 0.0406, 0.8835, 0.6392], ["B", 0.3288, 0.1751, 0.6534], ["O", 0.4846, 0.8467, 0.8065], ["B", 0.3136, 0.6422, 0.9354], ["O", 0.3045, 0.1647, 0.8061], ["B", 0.3031, 0.652, 0.6557], ["B", 0.8349, 0.8833, 0.8206], ["O", 0.3214, 0.4436, 0.8257], ["Si", 0.1465, 0.1815, 0.7581], ["O", 0.5558, 0.3743, 0.8265], ["O", 0.5301, 0.514, 0.9622], ["O", 0.6932, 0.8334, 0.8141], ["O", 0.9932, 0.8418, 0.6667], ["O", 0.9144, 0.2529, 0.9017]]}, "definitions": "The barrier for holes is the channel's valence edge less the insulator's, and that for electrons is the insulator's conduction edge less the channel's. By our own rule, the glass's valence edge passes over one filled level for every 20 anions, which in oxides usually puts it 0.2 to 0.7 eV under the highest, and with nitrogen can put it further. Its conduction edge passes over up to as many empty levels that are spread over fewer than ten atoms.", "run_times": ["r²SCAN and HSE06 on the channel's crystal (8 atoms): 8 s on 16 vCPUs (Intel Xeon).", "melt, quench and vibrations of the glass with PET-MAD, 6 runs (122 atoms): 3,796 to 4,009 s each on 4 vCPUs (AMD EPYC).", "r²SCAN relaxation of the glass in the DFT code, 6 runs (122 atoms): 417 to 1,192 s each on 16 vCPUs (AMD EPYC, Intel Xeon).", "levels of the glass in the DFT code, once with HSE06 and twice with dielectric-dependent PBE0, 6 runs (122 atoms): 204 to 392 s each on 16 vCPUs (AMD EPYC).", "melt and quench of the insulator on the channel with PET-MAD, 10 runs (294 atoms): 834 to 2,207 s each on 16 vCPUs (AMD EPYC, Intel Xeon).", "r²SCAN relaxation of the stack in the DFT code, 10 runs (390 atoms): 211 to 672 s each on 16 vCPUs (AMD EPYC, Intel Xeon)."]}